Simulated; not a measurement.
{"formula": "BN", "space_group": "P6_3/mmc", "property": "a dopant's or impurity's charge states, levels and formation energy", "of": {"defect": "interstitial K"}, "series": ["Guests between the atoms in BN (P6_3/mmc)", "K between the atoms in different crystals"], "results": {"r²SCAN+rVV10": {"method": {"name": "r²SCAN+rVV10 supercell at one k-point, searched from several starting structures in PBEsol, corrected for its size, and set against HSE06's band edges, with the energies of the states that are stable or nearly so from a larger supercell of 200 atoms", "program": "VASP 6.6.1 for the supercells and the alignment of the band edges, and our DFT code for the host's permittivities, gap in HSE06 and competing phases, with our own scripts for the search, the relaxations and the size correction", "known_error": "As it's run here, against 10 measured levels of interstitials (all in Si or Ge), this method was 0.08 eV off on average, or 7% of the gap (18% at worst), where guessing mid-gap is 27% off. Any that it didn't find in the gap (2) count as at its edge. That passed our mark. The tests of the method as it's run here weren't blind: the calculation, and our rules for which values count, were refined after results on those cases had been seen, though nothing was fitted to them. Formation energies were checked only for 8 interstitial 3d metals in Si, and were 0.43 eV (16%) from measured ones on average, and mostly too low.", "formation_energies": "They are VASP's, all raised by 0.05 eV, which is our DFT code's difference from it on single points at a charge of +1, each with its own elements. That is because VASP's PAW files here are lighter."}, "values": {"host_band_gap_in_HSE06_eV": 5.51, "stable_charges": [1, 0], "further_charges_may_be_stable": true, "transition_levels": [{"charges": "+1/0", "above_valence_band_eV": null, "below_conduction_band_eV": null}], "formation_energy_with_fermi_level_at_valence_band_top_eV": {"+1": -0.93, "0": null}, "formation_energy_with_fermi_level_in_mid_gap_eV": 1.83, "growth_for_these_energies": {"favours_the_defect": "most", "chemical_potentials_from_elements_at_0_K_eV": {"K": 0.0}, "in_equilibrium_with": ["elemental K"]}, "unpaired_electrons": {"+1": 0, "0": 1}}, "bader_charges": {"method": "Bader's partition of r²SCAN+rVV10's density in our DFT code, on VASP's structures and spins, in units of e. They are usually much smaller than formal charges.", "by_the_cell's_charge": {"+1": {"guest": 0.79, "nearest_neighbours": [{"element": "B", "count": 6, "mean_charge": 2.29, "in_the_perfect_crystal": 2.31}, {"element": "N", "count": 6, "mean_charge": -2.3, "in_the_perfect_crystal": -2.31}]}}}, "second_code": {"method": "Our DFT code repeated the stable states in r²SCAN+rVV10 as single points on VASP's structures and spins, with its own PAW files and its own energies of the elements. It then searched each for a lower electronic state, with the spin free and the atoms held. The structures, the band edges, any change in a larger supercell and any hydrogen-like estimate are taken from the first calculation, so those aren't checked. For a localised carrier only the closed shell at its structure was repeated, since its energy is taken from that.", "formation_energy_from_the_elements_in_mid_gap": {"VASP_eV": 1.77, "dft_eV": 1.83, "difference_as_percent": 3.0}, "search_by_charge": {"+1": "It found no state more than 0.05 eV lower."}}}, "HSE06": {"method": {"name": "HSE06 supercell at one k-point, with the atoms relaxed from where r²SCAN+rVV10 left them after a search in PBEsol, and corrected for its size, with r²SCAN+rVV10's changes of energy in a larger supercell of 200 atoms", "program": "Our DFT code, after the semilocal runs in VASP 6.6.1, with our own scripts for the search, the relaxations and the size correction", "known_error": "As it's run here, against 9 measured levels of interstitials (all in Si or Ge), this method was 0.13 eV off on average, or 12% of the gap (28% at worst), where guessing mid-gap is 26% off. Any that it didn't find in the gap (2) count as at its edge. That missed our pass mark, since it lacked over a fifth of the levels. It gave no value for 1 more. The tests of the method as it's run here weren't blind: the calculation, and our rules for which values count, were refined after results on those cases had been seen, though nothing was fitted to them."}, "values": {"host_band_gap_eV": 5.51, "stable_charges": [1, 0], "further_charges_may_be_stable": true, "transition_levels": [{"charges": "+1/0", "above_valence_band_eV": 5.08, "below_conduction_band_eV": 0.44}], "capture_of_a_carrier": {"charge_before": 0, "captures": "hole", "zero_phonon_line_eV": 5.08, "relaxation_energy_eV": 0.51, "mean_phonon_energy_meV": 90, "huang_rhys_factor": null, "classical_barrier_to_nonradiative_capture_eV": 10.34, "emission_peak_if_radiative_eV": 4.57, "emission_width_at_300_K_eV": 0.52}}}, "DD-RSH-CAM": {"method": {"name": "DD-RSH-CAM supercell at one k-point, with the atoms relaxed from where r²SCAN+rVV10 left them after a search in PBEsol, and corrected for its size, with r²SCAN+rVV10's changes of energy in a larger supercell of 200 atoms", "program": "Our DFT code, after the semilocal runs in VASP 6.6.1, with our own scripts for the search, the relaxations and the size correction", "known_error": "As it's run here, against 9 measured levels of interstitials (all in Si or Ge), this method was 0.23 eV off on average, or 20% of the gap (54% at worst), and mostly too high, where guessing mid-gap is 26% off. Any that it didn't find in the gap (2) count as at its edge. That missed our pass mark, since it lacked over a fifth of the levels. It gave no value for 1 more. The tests of the method as it's run here weren't blind: the calculation, and our rules for which values count, were refined after results on those cases had been seen, though nothing was fitted to them."}, "values": {"host_band_gap_eV": 6.73, "stable_charges": [1, 0], "further_charges_may_be_stable": true, "transition_levels": [{"charges": "+1/0", "above_valence_band_eV": 5.93, "below_conduction_band_eV": 0.8}], "capture_of_a_carrier": {"charge_before": 0, "captures": "hole", "zero_phonon_line_eV": 5.93, "relaxation_energy_eV": 0.63, "mean_phonon_energy_meV": 93, "huang_rhys_factor": null, "classical_barrier_to_nonradiative_capture_eV": 11.05, "emission_peak_if_radiative_eV": 5.29, "emission_width_at_300_K_eV": 0.59}}}}, "agreement": "The functionals r²SCAN+rVV10, HSE06 and DD-RSH-CAM agree that this defect can turn positive (a donor level), and that it is stable at a charge of +1 and 0. A level counts here however deep it is, and needn't dope the crystal. Further charges may be stable in each. The one level that can be compared is (+1/0): HSE06 and DD-RSH-CAM put it 92% and 88% of the way up their gaps, and differ by 4% of the gap. Levels that aren't settled in r²SCAN+rVV10 are left out of this comparison, and may differ more. These results aren't independent: the hybrids start from r²SCAN+rVV10's structures and spins, or from each other's, and try no other charge, and r²SCAN+rVV10 takes HSE06's band edges.", "formation_energy_from_the_elements_in_mid_gap": {"about": "The guest comes from its element at 0 K, and any atom that it replaces returns to its own, so no compound limits their chemical potentials. The Fermi level is in the middle of HSE06's gap, and each method has its own lowest charge there. The elements have r²SCAN's structures and magnetic orders in each method, but for weak moments and moves worth under 0.05 eV, and any change that r²SCAN found in a larger supercell is added in each. Unless it's noted otherwise, the r²SCAN and rev-vdW-DF2 values are VASP's, shifted by our DFT code's difference from it on single points in r²SCAN. The HSE06 value comes from the same code and supercells as its levels, with no dispersion forces. The rev-vdW-DF2 value comes from single points in VASP on r²SCAN's structures and spins, at each charge within 0.5 eV of the lowest in r²SCAN. HSE06's and rev-vdW-DF2's formation energies haven't been checked against measurements.", "r²SCAN+rVV10": {"program": "VASP, shifted towards our DFT code", "charge": 1, "energy_eV": 1.83}, "HSE06": {"program": "our DFT code", "charge": 1, "energy_eV": 2.49, "by_charge_with_fermi_level_at_valence_band_top_eV": {"+1": -0.27, "0": 4.81}}, "rev-vdW-DF2": {"program": "VASP, shifted towards our DFT code", "charge": 1, "energy_eV": 1.78}, "agreement": {"on_the_sign": "they agree", "spread_eV": 0.71, "spread_as_percent_of_the_mean_size": 35}}, "explaining_quantities": {"about": "These are for the first supercell, and the charges that came out stable, except those whose energy is only an estimate. Each functional relaxes from the last one's structure, and stops once it's predicted to gain under 8 meV more (16 in r²SCAN, after its first step), so distances may be a few hundredths of an Å off its own minimum, or still the last one's. One k-point can split bonds that should be equal, by as much as 6% for a soft centre in a narrow gap, and so a splitting of that size doesn't show a real distortion. A guest's move off its site may be false too. Orbitals are Kohn–Sham ones at the supercell's one k-point, which misses the band edges, and count from that functional's own valence-band top with no correction for the cell's charge, so they aren't transition levels. The nearest atoms needn't all be bonded.", "host_band_edges_on_r²SCAN+rVV10's_structure_with_the_mean_potentials_aligned": {"r²SCAN+rVV10": {"valence_band_top_eV": 0.0, "conduction_band_bottom_eV": 4.76}, "HSE06": {"valence_band_top_eV": -0.55, "conduction_band_bottom_eV": 4.96}}, "host_static_permittivity_in_r²SCAN_principal_values": [3.2, 6.3, 6.3], "r²SCAN+rVV10": {"moments_and_shares": "within VASP's atomic spheres", "by_charge": {"+1": {"no_atom_moved_in_this_functional": true, "nearest_atoms_Å": {"N": [2.6, 2.6, 2.61, 2.63, 2.63, 2.65], "B": [2.61, 2.62, 2.65, 2.66, 2.66, 2.66]}, "largest_move_of_a_host_atom_Å": 0.58, "the_cell's_moment_μB": 0, "highest_filled_orbital": {"eV": -0.08, "percent_on_the_guest": 0}, "lowest_empty_orbital": {"eV": 4.68, "percent_on_the_guest": 11}}, "0": {"is_settled": false, "nearest_atoms_Å": {"B": [2.43, 2.53, 2.68, 2.81, 2.92, 2.93], "N": [2.46, 2.47, 2.58, 2.77, 2.86, 2.99]}, "largest_move_of_a_host_atom_Å": 0.77, "percent_of_the_trapped_carrier_on_the_guest": 15}}}, "HSE06": {"moments_and_shares": "Hirshfeld's and Voronoi's, in our DFT code", "by_charge": {"+1": {"nearest_atoms_Å": {"N": [2.58, 2.58, 2.59, 2.6, 2.6, 2.62], "B": [2.59, 2.59, 2.61, 2.62, 2.63, 2.63]}, "largest_move_of_a_host_atom_Å": 0.54, "the_cell's_moment_μB": 0, "highest_filled_orbital": {"eV": -0.08, "percent_on_the_guest": 0}, "lowest_empty_orbital": {"eV": 5.45, "percent_on_the_guest": 6}}, "0": {"nearest_atoms_Å": {"B": [2.4, 2.5, 2.65, 2.78, 2.9, 2.91], "N": [2.43, 2.45, 2.55, 2.78, 2.82, 2.95]}, "largest_move_of_a_host_atom_Å": 0.73, "the_cell's_moment_μB": 1, "moment_on_the_guest_μB": 0.08, "highest_filled_orbital": {"eV": 4.82, "percent_on_the_guest": 7}, "lowest_empty_orbital": {"eV": 5.62, "percent_on_the_guest": 5}}}}, "DD-RSH-CAM": {"moments_and_shares": "Hirshfeld's and Voronoi's, in our DFT code", "by_charge": {"+1": {"nearest_atoms_Å": {"N": [2.56, 2.56, 2.56, 2.57, 2.58, 2.59], "B": [2.58, 2.59, 2.61, 2.61, 2.61, 2.61]}, "largest_move_of_a_host_atom_Å": 0.53, "the_cell's_moment_μB": 0, "highest_filled_orbital": {"eV": -0.08, "percent_on_the_guest": 0}, "lowest_empty_orbital": {"eV": 6.7, "percent_on_the_guest": 6}}, "0": {"nearest_atoms_Å": {"B": [2.4, 2.52, 2.64, 2.76, 2.86, 2.94], "N": [2.43, 2.45, 2.51, 2.77, 2.82, 2.92]}, "largest_move_of_a_host_atom_Å": 0.74, "the_cell's_moment_μB": 1, "moment_on_the_guest_μB": 0.08, "highest_filled_orbital": {"eV": 5.13, "percent_on_the_guest": 7}, "lowest_empty_orbital": {"eV": 6.85, "percent_on_the_guest": 5}}}}}, "structure": {"host": {"relaxed_in": "r²SCAN+rVV10", "relaxed_by": "our DFT code", "cell": {"a": 2.501, "c": 6.529}, "sites": [["B", "2c", "1/3", "2/3", 0.25], ["N", "2d", "1/3", "2/3", 0.75]], "starting_structure": "a measured one from the Crystallography Open Database"}, "defect_in_r²SCAN+rVV10": {"supercell_vectors_Å": [[3.751, -6.497, 6.529], [-7.502, 0.0, 6.529], [-5.001, -8.662, 0.0]], "the_16_nearest_atoms_from_the_guest_by_charge_Å": {"+1": [["N", -1.19, 0.75, 2.19], ["N", -1.19, -0.7, -2.21], ["N", 0.07, -1.43, 2.18], ["B", -1.2, -0.71, 2.21], ["B", -1.2, 0.76, -2.2], ["N", 0.07, 1.48, -2.17], ["N", 1.33, -0.7, -2.16], ["B", 0.07, -1.44, -2.22], ["N", 1.33, 0.75, 2.17], ["B", 1.35, -0.71, 2.18], ["B", 0.07, 1.49, 2.2], ["B", 1.34, 0.76, -2.17], ["N", -2.42, -1.42, 1.92], ["N", -2.43, 1.47, -1.9], ["B", -2.43, 1.47, 1.91], ["B", -2.44, -1.42, -1.96]], "0, not settled": [["B", -0.37, -0.45, 2.36], ["N", -0.35, -0.43, -2.39], ["N", -0.35, 1.04, 2.21], ["B", -0.35, 1.03, -2.29], ["N", 0.92, -1.17, 2.1], ["B", 0.91, -1.17, -2.23], ["N", -1.6, -1.16, 1.94], ["B", 0.89, 1.75, 2.01], ["N", 0.9, 1.74, -2.08], ["B", -1.6, -1.16, -2.15], ["B", 2.16, -0.45, 1.94], ["N", 2.15, -0.43, -2.03], ["B", -1.59, 1.75, 1.92], ["N", 2.15, 1.01, 1.91], ["N", -1.59, 1.74, -2.0], ["B", 2.16, 1.02, -1.99]]}}}, "notes": {"on all the methods": ["Charges from +1 to −3 were calculated, in a supercell of 96 atoms whose images lie 9.9 Å apart. There, at one mean-value k-point, away from Γ, VASP relaxed 23 defect structures with PBEsol, and then, with r²SCAN+rVV10, the best at each charge that the defect held. A relaxation stops, often at its first step in the second functional, once it is predicted to gain under 4 meV more in the first or 8 meV in the second (16 after its first step), and that gain is counted. One that runs out of steps may have up to 50 meV left. The size correction (after Kumagai and Oba) uses a static permittivity of 3.2 to 6.3 by axis. Of the structures in PBEsol, 16 began from random places, at charges of +1 and 0. Where PBEsol left other forms near the best there, the lowest few were relaxed in r²SCAN+rVV10 too. That stage found no clearly lower state that is counted.", "Each layer's mean position in its plane was held, since in a supercell one defect can make whole layers slide, as it couldn't in a large crystal.", "Only its likeliest places and some random ones were calculated, so a lower one may have been missed.", "A guest that takes a host atom's site, and leaves that atom between the others, can count as this defect too, but the search often misses such forms. The values aren't compared with those of the two as separate defects, which may cost less.", "Only the nearest neighbours are listed, so longer bonds may be left out.", "Every value leaves out spin–orbit coupling, which in r²SCAN+rVV10 hardly changes the host's gap.", "The host was relaxed with its symmetry kept. On a coarser k-mesh that both codes took, VASP's gap with the supercell's PAW files differs from our DFT code's in HSE06 by −0.008 eV (−0.1%), and in DD-RSH-CAM by −0.008 eV (−0.1%).", "DD-RSH-CAM's share of exact exchange comes from the electronic permittivity in r²SCAN, and wasn't made self-consistent. Fitted to the screening in the random-phase approximation on r²SCAN's bands, its inverse range is 1.42 Å⁻¹.", "The search can still miss a lower structure. In 91 settled defects of a random sample, twelve further random starting structures at each charge that they held lowered the least energy at some Fermi level by over 0.1 eV in 11, in r²SCAN's first supercell. The median of those falls was 0.4 eV (17% of the gap), and the largest 1.9 eV. Counting unstable charges too, 27 of 424 states fell by over 0.1 eV. This record's values include no such further random structures.", "To scale any error here, 0.1 eV is 1.8% of this crystal's gap in HSE06. The tests and other runs of ours that the methods' notes cite mostly used earlier builds of the programs."], "on r²SCAN+rVV10": ["Aligned by the mean electrostatic potential, HSE06's valence-band top lies 0.55 eV below r²SCAN+rVV10's, and its conduction-band bottom 0.21 eV above r²SCAN+rVV10's, whose gap is 4.76 eV with the supercell's settings. Unless it is said below, a deep level stays put while those edges move, so its depth changes by that edge's shift.", "With r²SCAN+rVV10, VASP also relaxed the states that are stable or nearly so in a larger supercell, of 200 atoms whose images lie 12.5 Å apart, and corrected them likewise. That changed their energies by −0.12 eV at +1 and −0.04 eV at 0 with the electron trapped. The results include those changes, while the structures and the relaxation that follows a capture are the first cell's. Any other charge takes the change of the nearest one that was repeated without a trapped carrier. Counting from the valence-band top, the first cell alone gave (+1/0) at 4.58 eV. Not all of that is settled. A still larger cell might move the formation energy by up to as much again, either way.", "It isn't known whether the defect can turn negative.", "At a charge of +1, it has 6 N at 2.60 to 2.65 Å and 6 B at 2.61 to 2.66 Å. At a charge of 0 the defect has the localised electron. 35% of its orbital is on one B, with 15% on one K nearby. The B's 3 bonds to N, of 1.46 Å, lengthen by 0.03 Å.", "The following capture's numbers are only for information, and aren't settled, since the energy of one of its two charges isn't. At a charge of 0 the defect can capture a hole from the valence-band top, which frees 4.65 eV. The atoms then move, by 6.1 amu^½ Å in mass-weighted distance, and give 0.50 eV to phonons, so the emission peaks at 4.15 eV. Of that relaxation, 0.12 eV is the correction for the cell's size, mostly for the ions' polarisation beyond it. The motion and its forces are only those within the cell. By the forces that set off that motion, the phonons' mean energy is 92 meV, and so the Huang–Rhys factor is 5.4. That makes the band 0.50 eV wide at half its height in the cold, and 0.52 eV at 300 K. The two states' parabolas cross 8.6 eV up, which is the classical barrier to capture without light. Any error in HSE06's gap passes into these energies.", "At a charge of 0 the electron is loosely trapped. In our tests such ones came out up to 1.1 eV deeper than in HSE06, so that charge's energy and levels aren't settled.", "These numbers aren't settled, and are only for information. With the Fermi level at the valence-band top, the formation energy came out at 3.72 eV at a charge of 0. A localised carrier's energy is from an orbital of the distorted cell without it, and moves with its band edge from r²SCAN to HSE06. Counted from the valence-band top, the runs put the level (+1/0) at 4.65 eV.", "With the Fermi level less than 0.93 eV above the valence-band top its energy is below zero, so it would form until it had pushed the Fermi level back.", "The supercell's shape and volume were held, and the strain around this K reaches its images, so the formation energies may be too high or too low.", "HSE06 often makes so wide a gap too narrow, by a few tenths of an eV or, in the widest, by over 2 eV, so levels may lie further from one edge or both than is given, and one just inside the true gap may be missed. The edges' error also passes into the formation energies of charged states, and of those with a shallow or localised carrier.", "The chemical potentials rest on energies at 0 K in r²SCAN+rVV10, by our DFT code, of the elements, the host and any competing phases, each relaxed within its symmetry and searched for lower magnetic states in small cells. Those phases were picked from lists of known and predicted crystals by earlier calculations and learned potentials' estimates, so one may have been missed. Unmeasured cells that seem to be only the host with a little of the guest weren't counted."], "on HSE06": ["Our DFT code then relaxed the perfect cell and six of the defect's structures in HSE06, on the same lattice but without dispersion forces. The perfect cell's atoms hardly moved. The valence-band top is the perfect cell's highest level, moved by HSE06's step from its k-point to the true top, and the gap of 5.5 eV is HSE06's by our DFT code.", "At each structure's end our DFT code searched for a lower electronic state, with the net spin free. The atoms were held in that search, so it can miss a state that is lower only once they have moved. For the states that count it found none more than 0.03 eV lower.", "With r²SCAN+rVV10, VASP also relaxed the states that are stable or nearly so in a larger supercell, of 200 atoms whose images lie 12.5 Å apart, and corrected them likewise. That changed their energies by −0.12 eV at +1 and −0.04 eV at 0. HSE06 wasn't run in that cell, and its energies at those charges are given the same changes. Any other charge takes the change of the nearest one that was repeated without a trapped carrier. Where its own electron is spread and not trapped, that state takes the change of the one without it.", "As the Fermi level rises through the gap, the defect's charge goes from +1 to 0. (+1/0) lies 5.08 eV above the valence-band top and 0.44 eV below the conduction-band bottom. No negative state was found to be stable in the gap (but no starting structure put a second electron into the first one's distortion).", "Counting from the valence-band top, the study from r²SCAN+rVV10's energies, in the same gap, has (+1/0) at 4.65 eV. That study's energy at a charge of 0 isn't plain r²SCAN's, whose self-interaction tends to spread a carrier. The trapped electron's energy is taken from its orbital, as calculated in the same structure without that carrier. Not all of that study's levels are settled.", "At a charge of +1, it has 6 N at 2.58 to 2.62 Å and 6 B at 2.59 to 2.63 Å. At a charge of 0, with one unpaired electron, it has 6 B at 2.40 to 2.91 Å and 5 N at 2.43 to 2.82 Å, and 2 B atoms have moved 0.6 to 0.7 Å away from it.", "The defect's own relaxation in HSE06 gained 0.03 eV at +1 and 0.02 eV at 0. With self-interaction taken out, the study in r²SCAN traps an electron 0.86 eV from the conduction-band bottom, at a charge of 0. Methods can differ by half an eV or more on such a carrier, even on one structure.", "At a charge of 0 the defect can capture a hole from the valence-band top, which frees 5.08 eV. The atoms then move, by 5.8 amu^½ Å in mass-weighted distance, and give 0.51 eV to phonons, so the emission peaks at 4.57 eV. Of that relaxation, 0.11 eV is the correction for the cell's size, mostly for the ions' polarisation beyond it. The motion and its forces are only those within the cell. By the forces that set off that motion, the phonons' mean energy is 90 meV. That makes the band 0.50 eV wide at half its height in the cold, and 0.52 eV at 300 K. The two states' parabolas cross 10.3 eV up, which is the classical barrier to capture without light. Any error in HSE06's gap passes into these energies. Stiff modes rule the phonons' mean energy, and far softer ones the atoms' motion, so that Huang–Rhys factor can't be trusted. This hybrid's light, as it's calculated here, wasn't checked against measurement.", "These further numbers aren't settled. Another state at a charge of 0 isn't counted, since a carrier has a wide orbital, which in so small a cell gains too much by exchange with itself. States at a charge of −1, −2 and −3 aren't counted, since a carrier is held only weakly or loosely, and a distortion that wasn't calculated might trap it. If they are counted, then by HSE06's own states, at +1, 0, −1, −2 and −3, (+1/0) lies 0.56 eV below the conduction-band bottom, the uncounted state at a charge of −1 misses being stable by 0.18 eV, the uncounted state at a charge of −3 misses being stable by 2.53 eV and the uncounted state at a charge of −2 misses being stable by 1.06 eV. The energy of so spread an electron depends on the cell. At its one k-point, the perfect crystal's lowest empty level lies 0.35 eV above the conduction-band bottom, and the electron gains up to 0.15 eV by exchange with itself.", "HSE06 often makes so wide a gap too narrow, by a few tenths of an eV or, in the widest, by over 2 eV, so levels may lie further from one edge or both than is given, and one just inside the true gap may be missed."], "on DD-RSH-CAM": ["Our DFT code then relaxed the perfect cell and six of the defect's structures in DD-RSH-CAM, on the same lattice but without dispersion forces. The perfect cell's atoms hardly moved. The valence-band top is the perfect cell's highest level, moved by DD-RSH-CAM's step from its k-point to the true top, and the gap of 6.7 eV is DD-RSH-CAM's by our DFT code. DD-RSH-CAM's share of exact exchange falls from 100% at short range to 26% at long range, which is the inverse of the crystal's electronic permittivity, and is half way between at 0.3 Å.", "At each structure's end our DFT code searched for a lower electronic state, with the net spin free. The atoms were held in that search, so it can miss a state that is lower only once they have moved. For the states that count it found none more than 0.03 eV lower.", "With r²SCAN+rVV10, VASP also relaxed the states that are stable or nearly so in a larger supercell, of 200 atoms whose images lie 12.5 Å apart, and corrected them likewise. That changed their energies by −0.12 eV at +1 and −0.04 eV at 0. DD-RSH-CAM wasn't run in that cell, and its energies at those charges are given the same changes. Any other charge takes the change of the nearest one that was repeated without a trapped carrier. Where its own electron is spread and not trapped, that state takes the change of the one without it.", "As the Fermi level rises through the gap, the defect's charge goes from +1 to 0. (+1/0) lies 5.93 eV above the valence-band top and 0.80 eV below the conduction-band bottom. No negative state was found to be stable in the gap (but no starting structure put a second electron into the first one's distortion).", "Counting from the valence-band top, the study from r²SCAN+rVV10's energies, in HSE06's gap of 5.5 eV, has (+1/0) at 4.65 eV. That puts (+1/0) 0.86 eV below HSE06's conduction-band bottom. That study's energy at a charge of 0 isn't plain r²SCAN's, whose self-interaction tends to spread a carrier. The trapped electron's energy is taken from its orbital, as calculated in the same structure without that carrier. Not all of that study's levels are settled.", "At a charge of +1, it has 6 N at 2.56 to 2.59 Å and 6 B at 2.58 to 2.61 Å. At a charge of 0, with one unpaired electron and 31% of the atoms' spin on one B, it has 5 B at 2.40 to 2.86 Å and 6 N at 2.43 to 2.92 Å, and 2 B atoms have moved 0.6 to 0.7 Å away from it.", "The defect's own relaxation in DD-RSH-CAM gained 0.07 eV at +1 and 0.06 eV at 0. With self-interaction taken out, the study in r²SCAN traps an electron 0.86 eV from the conduction-band bottom, at a charge of 0. Methods can differ by half an eV or more on such a carrier, even on one structure.", "At a charge of 0 the defect can capture a hole from the valence-band top, which frees 5.93 eV. The atoms then move, by 5.7 amu^½ Å in mass-weighted distance, and give 0.63 eV to phonons, so the emission peaks at 5.29 eV. Of that relaxation, 0.11 eV is the correction for the cell's size, mostly for the ions' polarisation beyond it. The motion and its forces are only those within the cell. By the forces that set off that motion, the phonons' mean energy is 93 meV. That makes the band 0.57 eV wide at half its height in the cold, and 0.59 eV at 300 K. The two states' parabolas cross 11.1 eV up, which is the classical barrier to capture without light. Any error in DD-RSH-CAM's gap passes into these energies. Stiff modes rule the phonons' mean energy, and far softer ones the atoms' motion, so that Huang–Rhys factor can't be trusted. This hybrid's light, as it's calculated here, wasn't checked against measurement.", "These further numbers aren't settled. Another state at a charge of 0 isn't counted, since a carrier has a wide orbital, which in so small a cell gains too much by exchange with itself. States at a charge of −1, −2 and −3 aren't counted, since a carrier is held only weakly or loosely, and a distortion that wasn't calculated might trap it. If they are counted, then by DD-RSH-CAM's own states, at +1, 0, −1, −2 and −3, (+1/0) lies 0.90 eV below the conduction-band bottom, (0/−1) lies 0.17 eV below the conduction-band bottom, the uncounted state at a charge of −3 misses being stable by 1.72 eV and the uncounted state at a charge of −2 misses being stable by 0.55 eV. The energy of so spread an electron depends on the cell. At its one k-point, the perfect crystal's lowest empty level lies 0.36 eV above the conduction-band bottom, and the electron gains up to 0.48 eV by exchange with itself."]}, "run_times": ["HSE06 single point, with a search for lower states, in our DFT code (96 atoms): 127 s on 8 vCPUs (AMD EPYC).", "HSE06 relaxation, with a search for lower states, in our DFT code (96 atoms): 59 s on 8 vCPUs (AMD EPYC).", "HSE06 band edges of the host in our DFT code (4 atoms): 4 s on 16 vCPUs (AMD EPYC).", "HSE06 relaxation, with a search for lower states, in our DFT code, 6 runs (97 atoms): 12 to 29 s each on one H200.", "DD-RSH-CAM single point, with a search for lower states, in our DFT code (96 atoms): 214 s on 8 vCPUs (AMD EPYC).", "DD-RSH-CAM relaxation, with a search for lower states, in our DFT code (96 atoms): 92 s on 8 vCPUs (AMD EPYC).", "DD-RSH-CAM band edges of the host in our DFT code (4 atoms): 5 s on 16 vCPUs (AMD EPYC).", "DD-RSH-CAM relaxation, with a search for lower states, in our DFT code, 6 runs (97 atoms): 30 to 70 s each on one H200.", "HSE06 single point, with a search for lower states, in our DFT code (97 atoms): 8 s on one H200.", "DD-RSH-CAM single point, with a search for lower states, in our DFT code (97 atoms): 13 s on one H200.", "HSE06 single point of a reference in our DFT code (1 atoms): 30 s on 8 vCPUs (AMD EPYC).", "r²SCAN+rVV10 single point, with a search for lower states, in our DFT code, 3 runs (96 to 97 atoms): 35 to 75 s each on 8 vCPUs (AMD EPYC).", "r²SCAN+rVV10 single point of a reference in our DFT code (1 atoms): 3 s on 8 vCPUs (AMD EPYC)."]}